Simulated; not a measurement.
{"formula": "Cu2ZnSiTeS3", "space_group": "Cm", "property": "point defect", "of": {"defect": "Al on Si's site"}, "method": {"name": "HSE06 supercell at one k-point, with the atoms held where r²SCAN left them after a search in PBEsol, and corrected for its size", "program": "VASP 6.6.1, with our DFT code for the band gap and the permittivities, and pydefect 0.10.1 for the correction"}, "notes": ["Charges from +1 to −1 were calculated, in a supercell of 48 atoms whose images lie 10.1 Å apart. There, at one mean-value k-point, away from Γ, VASP relaxed eight defect structures with PBEsol, and then, with r²SCAN, the best at each charge that the defect held. A relaxation stops, often at its first step in the second functional, once it is predicted to gain under 4 meV more in the first or 8 meV in the second, and that gain is counted. One that runs out of steps may have up to 50 meV left. The size correction (after Kumagai and Oba) uses a static permittivity of 9.5 to 10.7 by axis.", "VASP then ran HSE06 on three of the defect's structures and on the perfect cell, with the atoms held. Those are the states that were stable in r²SCAN or might become so, and the hybrid hasn't tested any other charge. The valence-band top is the perfect cell's highest level, moved by r²SCAN's step from its k-point to the true top, and the gap of 1.8 eV is HSE06's by our DFT code. These values leave out spin–orbit coupling, which hardly changes the ground state's gap.", "Only the nearest neighbours are listed, so longer bonds may be left out.", "The remaining notes are on the crystal's structure and ground state.", "r²SCAN puts Cu's and Ag's filled d levels too high, so such a compound's gap is typically 0.6 to 1.1 eV too narrow, and can close."], "caution": "Some of these results are doubtful; see the notes after them.", "structure": {"cell": {"a": 7.723, "b": 7.565, "c": 6.612, "beta": 124.77}, "sites": [["Cu", "4b", 0, 0.2187, 0], ["Zn", "2a", 0.4912, 0, 0.46], ["Si", "2a", 0.9632, 0, 0.4617], ["Te", "2a", 0.3554, 0, 0.7403], ["S", "2a", 0.8618, 0, 0.7052], ["S", "4b", 0.3581, 0.2681, 0.2246]], "relaxed_in": "r²SCAN", "starting_structure": "a calculated one from the Open Quantum Materials Database"}, "values": {"host_band_gap_eV": 1.85, "stable_charges": [0, -1], "transition_levels": [{"charges": "0/-1", "above_valence_band_eV": null, "below_conduction_band_eV": null}]}, "ground_state": {"method": "r²SCAN", "program": "our DFT code", "energy_above_hull_meV_per_atom": 50, "magnetic_order": "none"}, "notes_on_the_results": {"notes": ["A carrier is widely spread in the hybrid. In so small a cell its exchange with itself and the size correction then make its level too deep, so that isn't settled. In our tests such acceptors came out 0.15 to 0.35 eV deeper than measured.", "As the Fermi level rises through the gap, the defect's charge goes from 0 to −1. (0/−1) isn't settled, and came out 0.36 eV above the valence-band top and 1.49 eV below the conduction-band bottom. No positive state was found to be stable in the gap (though the crossing (+1/0) lies only 0.01 eV inside the valence band).", "Counting from the valence-band top, the study from r²SCAN's energies, in the same gap, has (0/−1) at 0.20 eV.", "At a charge of −1, it has 3 S at 2.26 Å and 1 Te at 2.56 Å, where Si had 3 S at 2.17 Å and 1 Te at 2.49 Å. At a charge of 0, with one unpaired electron and 56% of the atoms' spin on two Te, four Cu and two S, it has 3 S at 2.26 Å and 1 Te at 2.58 Å, where Si had 3 S at 2.17 Å and 1 Te at 2.49 Å.", "At a charge of 0 a carrier has a wide orbital, which in so small a cell gains up to 0.14 eV too much by exchange with itself, so it may be bound that much less."], "on_the_method": {"known_error": "Only two deep acceptors' levels were checked, which were 0.06 and 0.13 eV deeper than measured."}}, "run_times": {"this_property": ["Our DFT code, r²SCAN single point (8 atoms, 60 k-points): 8 s on 4 vCPUs (AMD EPYC).", "Our DFT code, HSE06 single point with band energies (8 atoms, 100 k-points, bands at 3 k-points): 75 s on 16 vCPUs (AMD EPYC).", "Our DFT code, r²SCAN single point with band energies (8 atoms, 128 k-points, bands at 4 k-points): 14 s on 4 vCPUs (AMD EPYC).", "Our DFT code, r²SCAN DFPT Γ-point phonons, permittivity and Born charges with their ground state (8 atoms, 128 k-points, further k-points of its own for the field's response): 55 s on 16 vCPUs (AMD EPYC).", "pydefect, finite-size charge corrections, 10 runs: 2 s each on 4 vCPUs, summing to 20 s.", "Its runs, timed or not, include those on the perfect crystal, and the semilocal search for the defect's structures."]}}